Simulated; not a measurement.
{"formula": "Nb3Ge", "space_group": "Pm-3n", "property": "relaxed structure and ground state", "method": {"name": "BLYP", "program": "dft", "in_general": "The crystal is relaxed with density functional theory in a plane-wave PAW code, using BLYP, a GGA functional, with spin. DFT starts from a learned potential's guess (PET-MAD or PET-OMat) where that lies near the starting structure, and from the starting structure too where the guess goes far. A few collinear magnetic orders are tried wherever a moment survives, and the relaxation keeps the starting symmetry unless such an order lowers it. All this is at 0 K, for perfectly ordered crystals, without zero-point energy, spin–orbit coupling, a Hubbard U or long-range dispersion forces."}, "structure": {"cell": {"a": 5.237}, "sites": [["Nb", "6c", 0.25, 0, 0.5], ["Ge", "2a", 0, 0, 0]], "relaxed_in": "BLYP", "starting_structure": "a calculated one from the Materials Project", "before_relaxation": {"space_group": "Pm-3n", "cell": {"a": 5.172}, "sites": [["Nb", "6c", 0.25, 0, 0.5], ["Ge", "2a", 0, 0, 0]]}}, "values": {"volume_Å3_per_atom": 17.96, "density_g_per_cm3": 8.12, "formation_energy_eV_per_atom": -0.157, "band_gap_eV": 0.0, "magnetic_order": "none"}, "notes_on_the_results": {"notes": ["Relaxed Nb₃Ge: space group Pm-3n, 8 atoms in the primitive cell, 17.96 Å³ per atom, 8.12 g/cm³", "Neighbours: Nb has 10 Nb (2 at 2.62 and 8 at 3.21 Å) and 4 Ge at 2.93 Å. Ge has 12 Nb at 2.93 Å [icosahedron].", "Formation energy: −0.157 eV per atom, from bcc Nb (space group Im-3m) and Ge (space group Fd-3m).", "Magnetism: no moments. No lower state came from starting with parallel or opposed spins.", "Band gap (BLYP): none, so it is a metal. The density of states at the Fermi level, averaged over about 0.1 eV, is 1.90 per eV per atom."]}, "run_times": {"this_calculation": ["BLYP single point, 11 runs: from 5 s (8 atoms, 256 k-points, light settings) to 25 s (16 atoms, 128 k-points, spin-polarised, light settings) on 4 vCPUs (Intel Xeon), summing to 2.4 min.", "BLYP relaxation (8 atoms, 7×7×7 k-mesh, 5 steps): 8 s on 4 vCPUs (Intel Xeon).", "BLYP single point with band energies, 2 runs (8 atoms, 500 k-points, bands at 78 k-points): 10 to 12 s each on 4 vCPUs (Intel Xeon).", "Together these used 12 vCPU-minutes."]}}